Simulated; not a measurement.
{"formula": "IrS2", "space_group": "Pnma", "property": "vacancy", "of": {"defect": "Ir vacancy", "site": ["Ir", "4c", 0.3038, 0.25, 0.0588], "charge": 0}, "method": {"name": "r²SCAN supercell, relaxed in a fixed cell", "program": "dft", "known_error": "In 25 pure metals the vacancy's energy was 0.3 eV from the measured one on average and up to 1.1 eV off, and five vacancies other than O's in compounds with a gap were 0.2 to 1.1 eV too low; no alloy or metallic compound was checked, and of magnetic compounds only two oxides, whose O vacancies were 0.3 and 0.9 eV too high."}, "notes": ["It is in a supercell of 96 atoms that repeats every 9.1 Å.", "In the compound the chemical potential of Ir is at most its element's, and wherever it is lower, the vacancy costs less by as much.", "Only the neutral defect was calculated, though in a crystal with a gap a charged one may cost less.", "An element's sites are numbered in the order in which the structure lists them.", "The values leave out spin–orbit coupling."], "caution": "The crystal's structure or ground state is in some doubt; see the notes after the results.", "values": {"formation_energy_with_its_atom_put_in_its_element_eV": 2.92, "the_same_with_no_atom_moved_eV": 3.33, "element_as": "fcc Ir (space group Fm-3m)", "change_of_net_moment_muB": null}, "structure": {"cell": {"a": 19.949, "b": 3.58, "c": 5.655}, "sites": [["Ir", "4c", 0.0773, 0.25, 0.0733], ["Ir", "4c", 0.3038, 0.25, 0.0588], ["S", "4c", 0.1237, 0.25, 0.4531], ["S", "4c", 0.2633, 0.25, 0.6792], ["S", "4c", 0.3591, 0.25, 0.4366], ["S", "4c", 0.4914, 0.25, 0.723]], "relaxed_in": "r²SCAN", "starting_structure": "a measured one from the Crystallography Open Database"}, "ground_state": {"method": "r²SCAN", "program": "dft", "energy_above_hull_meV_per_atom": 0, "magnetic_order": "none"}, "notes_on_the_results": {"notes": ["Of the sites that DFT relaxed, the cheapest is Ir2.", "Relaxing moves the nearest atoms: 6 S by between 0.05 Å inwards and 0.06 Å outwards.", "It has a moment of 1.72 μB. This cell's electrons don't divide between the spins in whole numbers, as a lone defect's would, so its moment is unsure. The crystal's gap in r²SCAN is 0.63 eV, and the vacancy leaves 3.0 empty states in it, about 0.2 eV above the valence band (from −0.3 to 0.5 eV in this cell).", "A learned potential (PET-OMat) gave DFT its first guesses, and found no other low minimum by pushing the atoms around this vacancy. 20 further starting structures for DFT had a new bond or two between the vacancy's anions, or one anion moved into the empty site. Those gave no clearly lower form. Also relaxed: Ir1 from a starting structure with bonded anions, 0.35 eV higher (its largest move is S's 0.60 Å and its shortest new contact is S–S at 2.19 Å); Ir1 from its first guess, 0.55 eV higher (its largest move is S's 0.26 Å); Ir1 from a starting structure with an anion in the empty site, 1.51 eV higher (its largest move is S's 1.90 Å and its shortest new contact is S–S at 2.11 Å); Ir1 from a starting structure with an anion in the empty site, 1.74 eV higher; Ir1 from a starting structure with an anion in the empty site, 1.89 eV higher; Ir2 from a starting structure with an anion in the empty site, 1.95 eV higher; Ir2 from a starting structure with an anion in the empty site, 2.39 eV higher; Ir2 from a starting structure with an anion in the empty site, 3.11 eV higher. A hybrid might put the form with bonded anions lowest, since a functional without exact exchange favours holes that are spread out. HSE with 34.5% exact exchange and spin–orbit coupling puts the Te–Te pair of CdTe's Cd vacancy 0.52 eV under the tetrahedral form (Kavanagh et al., arXiv:2103.00984).", "The remaining notes are on the crystal's structure and ground state.", "Only estimates put some other structures of this formula higher, so one may still be lower. They rest partly on stored DFT results in the DFT code's r²SCAN, and partly on a structure that a learned potential relaxed, and DFT didn't.", "At its size, the gap in r²SCAN is typically 20 to 40% too narrow, by our tests, and can be under half the real one."]}, "run_times": {"this_property": ["The learned potential PET-OMat, relaxations of a supercell with a vacancy (95 atoms, 2 defect positions): 40 s on 16 vCPUs (Intel Xeon).", "r²SCAN relaxation in a fixed cell, 44 runs (8 k-points): from 44 s (96 atoms, 5 steps) to 2.8 min (95 atoms, spin-polarised, 7 steps) on 16 vCPUs (AMD EPYC), summing to 83 min.", "r²SCAN single point, 63 runs (95 atoms, spin-polarised): from 52 s (8 k-points) to 3.4 min (32 k-points) on 16 vCPUs (AMD EPYC), summing to 90 min.", "r²SCAN single point (24 atoms, 32 k-points): 17 s on 4 vCPUs (AMD EPYC).", "Together these used 46 vCPU-hours.", "Its runs, timed or not, include those on the perfect crystal, but not any shared ones behind its element's energy."]}}